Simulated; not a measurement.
{"formula": "K3HoSi2O7", "space_group": "P6_3/mcm", "property": "elastic stiffness", "method": {"name": "r²SCAN, from the stresses under strains of about 1% with the atoms relaxed, at 0 K", "program": "our DFT code", "known_error": "In our tests of r²SCAN on semiconductors and insulators without moments, the bulk modulus was typically 6% from the measured one (167 crystals), and the shear modulus 4%, mostly too high (57)."}, "notes": ["The constants are the independent ones, in Voigt's notation, with x along a and y in the plane of a and b.", "The first three moduli are a polycrystal's, as Hill's means of Reuss's and Voigt's bounds, and they give the sound speeds and the Debye temperature. The hydrostatic bulk modulus is a single crystal's, in the limit of zero pressure. The minimum conductivity is Cahill's estimate of what vibrations alone would carry in the same solid fully disordered, at high temperature, and isn't the crystal's.", "An elastically stable crystal can still have unstable vibrations.", "With 4f held in the core, any softening from those electrons' order or their response to a strain is left out. In our tests on 19 such crystals of trivalent lanthanides, eight of them elements, the bulk modulus was typically 4% from the measured one.", "The remaining notes are on the crystal's structure and ground state.", "Ho is calculated as trivalent, with its 4f electrons held in the core, so their moment and levels are left out. Its PAW file is pslibrary's, regenerated with an added f projector that was set by agreement with VASP.", "The gap in r²SCAN is usually too narrow, but the 4f levels that are left out, above all Pr's and Tb's, can really lie inside a wide gap, and make the real one narrower still."], "values": {"bulk_modulus_GPa": 98.2, "shear_modulus_GPa": 52.2, "young_modulus_GPa": 133, "poisson_ratio": 0.27, "elastically_stable": true, "elastic_constants_GPa": {"C11": 169, "C12": 67.0, "C13": 58.2, "C33": 178, "C44": 49.6}, "density_g_per_cm3": 3.75, "hydrostatic_bulk_modulus_GPa": 98.2, "bulk_modulus_bounds_GPa": [98.2, 98.2], "shear_modulus_bounds_GPa": [52.1, 52.3], "universal_anisotropy_index": 0.02, "bulk_over_shear_modulus": 1.88, "young_moduli_along_x_y_z_GPa": [135, 135, 149], "linear_compressibilities_along_x_y_z_per_TPa": [3.39, 3.39, 3.4], "longitudinal_sound_speed_km_per_s": 6.69, "transverse_sound_speed_km_per_s": 3.73, "mean_sound_speed_km_per_s": 4.16, "debye_temperature_K": 498, "minimum_lattice_thermal_conductivity_W_per_m_K": 1.3}, "structure": {"cell": {"a": 9.828, "c": 14.315}, "sites": [["K", "2b", 0, 0, 0], ["K", "4c", "1/3", "2/3", 0.25], ["K", "12k", 0.3319, 0, 0.0905], ["Ho", "2a", 0, 0, 0.25], ["Ho", "4d", "1/3", "2/3", 0], ["Si", "12k", 0.3419, 0, 0.6428], ["O", "6g", 0.5914, 0, 0.25], ["O", "12k", 0.1771, 0, 0.648], ["O", "24l", 0.1558, 0.4777, 0.5914]], "relaxed_in": "r²SCAN", "starting_structure": "a measured one from the Crystallography Open Database"}, "ground_state": {"method": "r²SCAN", "program": "our DFT code", "energy_above_hull_meV_per_atom": 0, "magnetic_order_without_4f_moments": "none"}, "run_times": {"this_property": ["Our DFT code, r²SCAN relaxation in a fixed cell for the elastic constants, 5 runs (78 atoms, 18 k-points): from 19 s (2 steps) to 2.3 min (6 steps) on 16 vCPUs, summing to 6.8 min."]}}